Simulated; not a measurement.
{"formula": "BaCl2·H2O", "space_group": "Pnma", "property": "point defect", "of": {"defect": "Cl on O's site"}, "method": {"name": "r²SCAN supercell at one k-point, searched from several starting structures in PBEsol, corrected for its size, and set against HSE06's band edges", "program": "VASP 6.6.1, with our DFT code for the band edges and the permittivity, and pydefect 0.10.1 for the correction"}, "notes": ["Charges from +1 to −1 were calculated, in a supercell of 72 atoms whose images lie 10.2 Å apart. There, at one mean-value k-point, away from Γ, VASP relaxed twelve defect structures with PBEsol, and then, with r²SCAN, the best at each charge that the defect held. A relaxation stops, often at its first step in the second functional, once it is predicted to gain under 4 meV more in the first or 8 meV in the second, and that gain is counted. One that runs out of steps may have up to 50 meV left. The size correction (after Kumagai and Oba) uses a static permittivity of 7.0 to 11.5 by axis.", "The remaining notes are on the crystal's structure and ground state.", "The gap in r²SCAN is typically 20 to 30% too narrow, by our tests."], "caution": "Some of these results are doubtful; see the notes after them.", "values": {"host_band_gap_eV": 6.62, "stable_charges": [1, -1], "transition_levels": [{"charges": "+1/-1", "above_valence_band_eV": 2.75, "below_conduction_band_eV": 3.87}], "formation_energy_with_fermi_level_at_valence_band_top_eV": {"+1": -0.11, "-1": 5.38}, "formation_energy_with_fermi_level_in_mid_gap_eV": 2.08, "growth_for_these_energies": {"favours_the_defect": "most", "chemical_potentials_from_elements_at_0_K_eV": {"Cl": -1.2, "O": -1.76}, "in_equilibrium_with": ["Cl₂ gas at 1000 K and 1 bar", "H₂ gas at 1000 K and 1 bar", "solid BaCl₂ from the Materials Project", "solid BaCl₂·2H₂O from the Materials Project"]}, "opposite_growth": {"chemical_potentials_from_elements_at_0_K_eV": {"Cl": -1.49, "O": -1.1}, "in_equilibrium_with": ["O₂ gas at 1000 K and 1 bar", "solid BaCl₂ from the Materials Project", "solid BaCl₂·2H₂O from the Materials Project", "solid Ba(OH)Cl·2H₂O from the Materials Project"], "adds_to_formation_energy_eV": 0.95}}, "structure": {"cell": {"a": 11, "b": 4.515, "c": 9.124}, "sites": [["Ba", "4c", 0.1916, 0.25, 0.1013], ["O", "4c", 0.1535, 0.25, 0.5912], ["H", "4c", 0.0824, 0.25, 0.6551], ["H", "4c", 0.1185, 0.25, 0.494], ["Cl", "4c", 0.3783, 0.25, 0.8297], ["Cl", "4c", 0.3967, 0.25, 0.377]], "relaxed_in": "r²SCAN", "starting_structure": "a calculated one from the Materials Project"}, "ground_state": {"method": "r²SCAN", "program": "our DFT code", "energy_above_hull_meV_per_atom": 1, "magnetic_order": "none"}, "notes_on_the_results": {"notes": ["Aligned by the mean electrostatic potential, HSE06's valence-band top lies 0.56 eV below r²SCAN's, and its conduction-band bottom 0.16 eV above r²SCAN's, whose gap is 5.89 eV with the supercell's settings. Unless it is said below, a deep level stays put while those edges move, so its depth changes by that edge's shift.", "The level (+1/−1) takes more than one electron at once (negative U), and there the charge 0 lies 1.17 eV higher.", "At a charge of +1, it has 2 H at 1.58 to 1.73 Å, where O had 2 H at 0.97 Å, and lies 0.4 Å off the site, and 2 H atoms have moved 1.2 Å away from the defect's site. At a charge of −1, it has 1 H at 2.29 Å and 2 Ba at 2.93 to 2.96 Å, where O had 2 H at 0.97 Å and 2 Ba at 2.83 Å (of which 1 H is now 3.04 Å away), and 2 H atoms have moved 2.1 to 2.3 Å off their sites.", "These energies put the crystal 1 meV per atom above its competing phases of other formulas, which is within the functional's error, so it is taken as level with them, which narrows the chemical potentials' range or fixes them.", "With the Fermi level at the valence-band top, the formation energy is 3.81 eV at a charge of 0. By these runs that charge is never stable.", "Cl₂, H₂ and O₂ are taken as no richer than at 1000 K and 1 bar, and all else is at 0 K. With the Fermi level less than 0.11 eV above the valence-band top, or less than 1.23 eV below the conduction-band bottom, its energy is below zero, so it would form until it had pushed the Fermi level back. The supercell's shape and volume were held, and the strain around this Cl reaches its images, so the formation energies may be too high or too low.", "Only the nearest neighbours are listed, so longer bonds may be left out. HSE06 often makes so wide a gap too narrow, by a few tenths of an eV or, in the widest, by over 2 eV, so levels may lie further from one edge or both than is given, and one just inside the true gap may be missed. The edges' error also passes into the formation energies of charged states, and of those with a shallow or localised carrier."], "on_the_method": {"known_error": "This sort of defect wasn't checked systematically, but donors' levels deeper than 0.1 eV were 0.4 eV from measured ones on average, and anion vacancies' 0.6 eV; formation energies were 0.5 eV off for Schottky and Frenkel pairs, nearly all in halides, and a like calculation of neutral oxygen vacancies was 0.8 eV off."}}, "run_times": {"this_property": ["Our DFT code, r²SCAN single point (24 atoms, 24 k-points): 13 s on 4 vCPUs (AMD EPYC).", "Our DFT code, HSE06 single point with band energies (24 atoms, 12 k-points, bands at 2 k-points): 88 s on 16 vCPUs (AMD EPYC).", "Our DFT code, r²SCAN single point with band energies (24 atoms, 48 k-points, bands at 4 k-points): 22 s on 4 vCPUs (AMD EPYC).", "Our DFT code, r²SCAN DFPT Γ-point phonons, permittivity and Born charges with their ground state (24 atoms, 24 k-points, further k-points of its own for the field's response): 49 s on 16 vCPUs (AMD EPYC).", "pydefect, finite-size charge corrections, 13 runs: 2 to 3 s each on 4 vCPUs (AMD EPYC), summing to 31 s.", "Its runs, timed or not, include those on the perfect crystal, and any on an element, but not those behind its hull of competing phases."]}}